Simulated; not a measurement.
{"formula": "BaHf(AsO4)2", "space_group": "C2/m", "property": "phonon spectrum", "method": {"name": "harmonic phonons by finite displacements in r²SCAN", "program": "Our DFT code for the forces and phonopy 4.13 for the interpolation, with our own scripts for the force constants and sums", "known_error": "In our tests of r²SCAN, 11 of 136 crystals with a measured structure had an imaginary mode, and in 7 crystals whose lowest mode was at 20i to 73i cm⁻¹, VASP's lay within 9 cm⁻¹ of it."}, "notes": ["The force constants are from frozen waves at 10 distinct wavevectors, on a superlattice that is at least 11 Å across.", "The LO–TO splitting is from Born charges and ε∞ found by perturbation theory in our DFT code with r²SCAN.", "The optical frequencies at Γ are without the shift of the longitudinal modes.", "The zone's boundary is listed only where a wave doubles the cell.", "The dispersion's lines are in the reciprocal axes of the conventional cell, and run from Γ up to the wave that doubles the primitive cell. A point with * is interpolated, which is least sure for the lowest branches, and can make a real mode imaginary. At ζ = 0 the longitudinal modes have their shift for that direction.", "A negative frequency is an imaginary one.", "Wavevectors q are in the reciprocal axes of the conventional cell.", "The values leave out spin–orbit coupling.", "The remaining notes are on the crystal's structure and ground state.", "The gap in r²SCAN is typically 20 to 30% too narrow, by our tests."], "caution": "Some of these results are doubtful; see the notes after them.", "structure": {"cell": {"a": 8.609, "b": 5.567, "c": 7.973, "beta": 93.61}, "sites": [["Ba", "2a", 0, 0, 0], ["Hf", "2c", 0, 0, 0.5], ["As", "4i", 0.3688, 0, 0.7162], ["O", "4i", 0.2328, 0, 0.5562], ["O", "4i", 0.3074, 0, 0.9091], ["O", "8j", 0.0194, 0.252, 0.3083]], "relaxed_in": "r²SCAN", "starting_structure": "a calculated one, made by putting other elements into a structure from the Materials Project or the Crystallography Open Database and relaxing it with the learned potential PET-OMat"}, "values": {"has_imaginary_modes": true, "most_imaginary_frequency_cm-1": -42, "most_imaginary_at": "q = (1, 0, 1/2)", "highest_frequency_cm-1": 978, "optical_frequencies_at_gamma_cm-1": [27, 62, 96, 104, 116, 117, 152, 154, 173, 178, 186, 211, 233, 287, 298, 320, 329, 354, 362, 380, 380, 413, 414, 467, 514, 763, 796, 801, 833, 867, 893, 895, 960], "highest_longitudinal_frequency_at_gamma_cm-1": 963, "frequencies_at_zone_boundary_cm-1": {"q = (1, 0, 1/2)": [-42, 50, 72, 87, 91, 103, 110, 118, 118, 132, 164, 184, 194, 196, 219, 223, 258, 264, 329, 334, 358, 382, 388, 415, 416, 424, 482, 509, 764, 796, 818, 873, 886, 888, 894, 971], "q = (0, 0, 1/2)": [-28, 38, 48, 53, 69, 88, 103, 104, 143, 150, 152, 166, 186, 196, 219, 222, 283, 308, 330, 345, 355, 361, 379, 379, 410, 416, 512, 519, 763, 795, 802, 832, 887, 894, 947, 960], "q = (1/2, 1/2, 0)": [-25, 46, 58, 75, 97, 104, 112, 128, 146, 155, 169, 169, 182, 213, 233, 255, 263, 276, 315, 320, 352, 368, 379, 401, 422, 459, 479, 485, 789, 801, 819, 879, 881, 884, 894, 971], "q = (1, 0, 0)": [7, 42, 59, 81, 86, 90, 108, 121, 128, 146, 152, 184, 193, 198, 221, 224, 253, 278, 327, 335, 348, 382, 383, 418, 419, 422, 494, 499, 763, 796, 820, 875, 883, 887, 892, 977], "q = (1/2, 1/2, 1/2)": [43, 50, 64, 75, 101, 103, 108, 133, 135, 159, 161, 170, 182, 214, 237, 252, 264, 276, 315, 321, 351, 369, 374, 400, 438, 444, 481, 486, 788, 805, 819, 872, 882, 883, 892, 970]}, "dispersion_cm-1": {"(ζ, 0, 0)": {"ζ = 0": [0, 0, 0, 27, 68, 96, 105, 117, 117, 153, 154, 173, 178, 211, 229, 233, 287, 298, 323, 329, 362, 380, 380, 413, 414, 419, 467, 514, 763, 795, 833, 861, 869, 893, 949, 960], "ζ = 1/2": [15, 38, 51, 66, 77, 97, 104, 117, 121, 147, 155, 182, 195, 207, 214, 229, 256, 291, 326, 328, 361, 381, 382, 415, 418, 418, 475, 512, 763, 796, 824, 871, 873, 890, 915, 975], "ζ = 1": [7, 42, 59, 81, 86, 90, 108, 121, 128, 146, 152, 184, 193, 198, 221, 224, 253, 278, 327, 335, 348, 382, 383, 418, 419, 422, 494, 499, 763, 796, 820, 875, 883, 887, 892, 977]}, "(0, ζ, 0)": {"ζ = 0": [0, 0, 0, 56, 62, 103, 105, 116, 117, 152, 154, 173, 180, 186, 233, 257, 287, 298, 320, 354, 362, 380, 380, 382, 414, 414, 467, 514, 795, 801, 833, 867, 891, 893, 895, 960], "ζ = 1/2": [-12, 49, 68, 76, 96, 106, 115, 123, 145, 155, 160, 176, 184, 210, 235, 255, 269, 276, 309, 330, 355, 359, 374, 412, 416, 459, 480, 484, 798, 802, 812, 875, 885, 888, 890, 969], "ζ = 2/3*": [-28, 39, 75, 84, 102, 103, 115, 122, 140, 156, 165, 168, 176, 212, 230, 251, 268, 269, 308, 333, 352, 369, 374, 417, 418, 447, 487, 490, 786, 797, 816, 879, 879, 886, 891, 972], "ζ = 1": [7, 42, 59, 81, 86, 90, 108, 121, 128, 146, 152, 184, 193, 198, 221, 224, 253, 278, 327, 335, 348, 382, 383, 418, 419, 422, 494, 499, 763, 796, 820, 875, 883, 887, 892, 977]}, "(0, 0, ζ)": {"ζ = 0": [0, 0, 0, 27, 62, 96, 105, 117, 135, 154, 159, 173, 178, 189, 211, 233, 297, 298, 329, 344, 354, 362, 380, 380, 413, 414, 514, 518, 763, 795, 801, 833, 887, 893, 947, 960], "ζ = 1/4*": [-10, 24, 32, 45, 59, 93, 104, 112, 138, 152, 157, 168, 182, 193, 213, 229, 288, 305, 329, 344, 354, 361, 380, 380, 411, 416, 513, 519, 763, 795, 802, 833, 887, 893, 947, 960], "ζ = 1/2": [-28, 38, 48, 53, 69, 88, 103, 104, 143, 150, 152, 166, 186, 196, 219, 222, 283, 308, 330, 345, 355, 361, 379, 379, 410, 416, 512, 519, 763, 795, 802, 832, 887, 894, 947, 960]}}, "density_of_states": {"bin_width_cm-1": 50, "percent_of_modes": [5, 9, 12, 10, 7, 6, 6, 9, 7, 4, 2, 0, 0, 0, 0, 4, 4, 9, 1, 3], "percent_imaginary": 0.8}, "mean_frequency_cm-1": null, "zero_point_energy_meV_per_atom": null, "vibrational_entropy_J_per_K_mol_atoms": null, "isochoric_heat_capacity_J_per_K_mol_atoms": null}, "ground_state": {"method": "r²SCAN", "program": "our DFT code", "energy_above_hull_meV_per_atom": 0, "magnetic_order": "none"}, "notes_on_the_results": {"notes": ["There are imaginary modes at 5 of the 10 wavevectors that were calculated. The lowest calculated mode is 42i cm⁻¹ at q = (1, 0, 1/2). It has 69% of its kinetic energy on Ba and 29% on O, and moves the atoms mostly along b. Ba moves furthest. So the crystal would distort at 0 K, unless zero-point motion prevents it. Heat can make such a structure stable, which harmonic phonons can't show.", "The sums over the modes don't count as values, since they need every mode to be real. With every imaginary mode, which is 0.8% of all, taken as a real one of the same size, the sums over the zone give a mean frequency of 376 cm⁻¹, a zero-point energy of 70.0 meV per atom, and at 298 K an entropy of 23.2 and a heat capacity of 18.5 J/(K·mol of atoms). The lowest gap in the spectrum runs from 459 to 467 cm⁻¹."]}, "run_times": {"this_property": ["Our DFT code, r²SCAN single point, 101 runs: from 13 s (12 atoms, 64 k-points) to 39 s (24 atoms, 32 k-points) on 4 vCPUs (AMD EPYC), summing to 48 min.", "Our DFT code, r²SCAN single point, 41 runs (48 atoms, 16 k-points): 10 to 50 s each on 16 vCPUs, summing to 17 min.", "Our DFT code, r²SCAN DFPT permittivity and Born charges with their ground state (12 atoms, 48 k-points, further k-points of its own for the field's response): 16 s on 16 vCPUs (AMD EPYC).", "phonopy, phonon spectrum and thermal properties from given force constants (12 atoms): 5 s on 4 vCPUs (AMD EPYC).", "phonopy, phonon density of states from given force constants (12 atoms): 3 s on 4 vCPUs (AMD EPYC).", "phonopy, phonon dispersion from given force constants (12 atoms): 2 s on 4 vCPUs (AMD EPYC).", "Together these used 8.0 vCPU-hours."]}}